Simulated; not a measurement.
{"formula": "Ca8SnN2", "space_group": "Immm", "property": "Mössbauer parameters", "of": {"nucleus": "119Sn"}, "method": {"name": "r²SCAN+rVV10", "program": "dft", "known_error": "In our tests its isomer shifts missed 27 measured ones by 0.12 mm/s on average, and its splittings were typically a quarter off, and too large for tin(II)."}, "notes": ["The parameters are for atoms at rest. Velocities are for the γ ray of 23.87 keV. The splitting has the sign of eQVzz, for the excited level's tabulated quadrupole moment Q of −132 mb (Stone, IAEA, INDC(NDS)-0833, 2021).", "The isomer shift is against CaSnO₃ or SnO₂, from the density at the nucleus by a straight line that is fitted to the measured shifts of 27 sites. How well it ranks similar crystals hasn't been tested.", "Spin–orbit coupling is left out, which can move the gradients at and beside Sn. In our tests it moved some heavy elements' by next to nothing, and Bi's in Bi₂Se₃ by over half."], "values": {"sites": {"Sn": {"isomer_shift_mm_per_s": 1.81, "quadrupole_splitting_mm_per_s": -1.5, "Vzz_1e21_V_per_m2": 18.0, "asymmetry": 0.16, "Vzz_axis": "along c"}}}, "structure": {"cell": {"a": 4.892, "b": 10.576, "c": 11.869}, "sites": [["Ca", "4g", 0, 0.317, 0], ["Ca", "4i", 0, 0, 0.3611], ["Ca", "8l", 0, 0.3345, 0.3626], ["Sn", "2a", 0, 0, 0], ["N", "4h", 0, 0.1699, 0.5]], "relaxed_in": "r²SCAN+rVV10", "starting_structure": "a calculated one from the Alexandria database"}, "ground_state": {"method": "r²SCAN+rVV10", "program": "dft", "energy_above_hull_meV_per_atom": 52, "magnetic_order": "none"}, "notes_on_the_results": {"notes": ["By Löwdin's projections, Sn's valence shell holds 1.46 s and 3.65 p electrons, of which the p orbital along the axis of Vzz holds 1.13 electrons, and the two across it 1.26 each on average. These counts move charge from anions to cations, so they compare only between sites with like neighbours, and to about 0.03 electron. In our tests an imbalance of under 0.2 electron followed the gradient poorly. In a few test crystals an s electron was worth about +3.6 mm/s of shift, and a p electron −0.4."]}, "run_times": {"this_property": ["r²SCAN+rVV10 single point with electric field gradients, 2 runs (11 atoms): 12 s (320 k-points) and 16 s (640 k-points) on 16 vCPUs (AMD EPYC).", "r²SCAN+rVV10 single point (11 atoms, 320 k-points): 13 s on 16 vCPUs (AMD EPYC).", "Together these used 11 vCPU-minutes."]}}